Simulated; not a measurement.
{"formula": "NaLiPaTe3", "space_group": "Cmcm", "property": "electric field gradients and quadrupole couplings", "method": {"name": "r²SCAN+rVV10", "program": "dft", "known_error": "In our tests on 74 crystals, none a known magnet or with a U, 83 quadrupole couplings lay typically 10% from the measured ones, but small ones can be far off, and in four salts with nearly degenerate d orbitals Fe's Mössbauer splittings were mostly 1.6 to 3 times too large."}, "notes": ["The gradients are for atoms at rest. Vzz is the tensor's principal value of largest size. A coupling is the size of eQVzz/h, for the isotope's tabulated quadrupole moment Q (Stone, IAEA, INDC(NDS)-0833, 2021). A site's number counts its element's sites in the structure's order.", "Spin–orbit coupling is left out, which can move the gradients at and beside Pa and Te. In our tests it moved some heavy elements' by next to nothing, and Bi's in Bi₂Se₃ by over half.", "The gradients are those of the magnetic state, whose order, uneven filling of the orbitals or slight distortion can give a site a gradient or an asymmetry that the structure's symmetry forbids. Where it makes a site's atoms differ, the largest is given. An NQR line leaves out the hyperfine field of that order, which would split it.", "The remaining notes are on the crystal's structure and ground state.", "Few compounds of Pa have been made, so a missing competing phase is likelier than usual.", "A partly filled 5f shell has several states in r²SCAN, and a calculation can end in one that is up to 0.1 eV per atom above the lowest, with another gap and another ranking of the magnetic orders.", "With moments on an open 5f shell, the gap in r²SCAN+rVV10 was typically one to two thirds of HSE06's in our tests, both without spin–orbit coupling, which may narrow them.", "With spin–orbit coupling a gap in r²SCAN+rVV10 is usually too narrow, so it needn't be nearer the real one than the gap without.", "r²SCAN+rVV10 can choose the wrong magnetic order, or give one to a crystal that really has none."], "caution": "Some of these results are doubtful; see the notes after them.", "values": {"sites": {"Na": {"Vzz_1e21_V_per_m2": 0.28, "asymmetry": 0.79, "Vzz_axis": "along c", "isotope": "23Na", "quadrupole_coupling_size_MHz": 0.715, "highest_NQR_line_MHz": 0.393}, "Li": {"Vzz_1e21_V_per_m2": -0.022, "asymmetry": 0.36, "isotope": "7Li", "quadrupole_coupling_size_MHz": 0.021, "highest_NQR_line_MHz": 0.011}, "Pa": {"Vzz_1e21_V_per_m2": null}, "Te1": {"Vzz_1e21_V_per_m2": 2.27, "asymmetry": 0.97}, "Te2": {"Vzz_1e21_V_per_m2": 3.08, "asymmetry": 0.59}}}, "structure": {"cell": {"a": 4.453, "b": 14.278, "c": 11.619}, "sites": [["Na", "4c", 0, 0.2462, 0.25], ["Li", "4c", 0, 0.5225, 0.25], ["Pa", "4a", 0, 0, 0], ["Te", "4c", 0, 0.9146, 0.25], ["Te", "8f", 0, 0.3609, 0.5659]], "relaxed_in": "r²SCAN+rVV10", "starting_structure": "a calculated one from the Open Quantum Materials Database"}, "ground_state": {"method": "r²SCAN+rVV10", "program": "dft", "energy_above_hull_meV_per_atom": 42, "magnetic_order": "antiferromagnetic"}, "notes_on_the_results": {"notes": ["In 10²¹ V/m², Vzz comes out as +10.4 (asymmetry 0.72) at Pa. That isn't given as a value, since the f shell may be partly filled, and this calculation can't be relied on for which of its orbitals are filled.", "Where the asymmetry is near 1, Vzz's sign and axis say little.", "The remaining notes are on the crystal's structure and ground state.", "The ground state's moments on protactinium are the spins alone, without the orbital moments that spin–orbit coupling brings. The real moments on protactinium, and their order, may be quite different, or they may vanish.", "The ground state's band edges weren't searched for again with spin–orbit coupling, so its gap with that may be too wide."]}, "run_times": {"this_property": ["r²SCAN+rVV10 single point with electric field gradients (24 atoms, 60 k-points, spin-polarised): 4.5 min on 16 vCPUs (Intel Xeon)."]}}